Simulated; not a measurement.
{"formula": "K2BiHgO4", "space_group": "C2", "property": "refractive index and optical absorption", "method": {"name": "r²SCAN by independent particles, moved to HSE06's gap, without excitons, local fields, phonons or spin–orbit coupling", "program": "dft", "known_error": "We have no test on magnets, and in our tests on 54 other crystals with direct gaps over 1.2 eV, it missed the refractive index measured below the gap by 3% on average."}, "notes": ["In a magnet one shift for all transitions is crude, and those within an ion's own shell, which colour many such crystals, are missing. With Bi, spin–orbit coupling could lower the edge by anything from almost nothing to about 1.2 eV, and no value from this spectrum is corrected for that. If p, d or f levels of Bi and Hg form a band edge, spin–orbit coupling mixes them, which can brighten a weak or forbidden transition, though not one that parity forbids, and can shrink the spread between polarisations.", "Spin–orbit coupling, which is left out, may change the gap and this spectrum.", "The onsets share the error of HSE06's gap. We have no test on such magnets, and in our tests on 44 magnetic insulators of 3d metals HSE06 missed the measured gap by 0.7 eV on average.", "The remaining notes are on the crystal's structure and ground state.", "Where the moments lie on non-metals, the gap in r²SCAN can be far narrower than a hybrid functional's.", "r²SCAN can choose the wrong magnetic order, or give one to a crystal that really has none."], "values": {"refractive_index_at_long_wavelengths": 2.13, "electronic_permittivity": 4.55, "refractive_index_at_589_nm": 2.71, "refractive_index_at_589_nm_by_polarisation": {"along b": 2.32, "at 8° from c": 2.84, "nearly perpendicular to the bc plane": 2.94}, "birefringence_at_long_wavelengths": 0.242, "birefringence_at_589_nm": 0.621, "abbe_number": null, "onset_of_direct_absorption_at_1_per_μm_eV": 1.92, "onset_above_band_gap_eV": 0.21, "onset_of_direct_absorption_at_10_per_μm_eV": 2.05, "direct_absorption_at_589_nm_per_μm": 20, "efficiency_of_an_ideal_solar_cell_0.5_μm_thick_by_direct_absorption_percent": 18.5}, "structure": {"cell": {"a": 7.81, "b": 7.695, "c": 6.039, "beta": 127.71}, "sites": [["K", "2a", 0, 0, 0], ["K", "2b", 0, 0.756, 0.5], ["Bi", "2a", 0, 0.4837, 0], ["Hg", "2b", 0, 0.2597, 0.5], ["O", "4c", 0.1696, 0.3008, 0.9388], ["O", "4c", 0.244, 0.5315, 0.4358]], "relaxed_in": "r²SCAN", "starting_structure": "a calculated one from the Alexandria database"}, "ground_state": {"method": "r²SCAN", "program": "dft", "energy_above_hull_meV_per_atom": 85, "magnetic_order": "antiferromagnetic"}, "notes_on_the_results": {"notes": ["Every transition is moved up by 0.87 eV, which makes the least direct gap 1.92 eV, as in HSE06. The band gap in HSE06 is 1.71 eV, and without phonons nothing is absorbed between the two.", "The transition across r²SCAN's least direct gap is weak: its Kane energy 2|p|²/m is 0.38 eV, as a mean over polarisations. The first transition at that point whose mean Kane energy is 1 eV or more lies 1.75 eV higher.", "Some polarisation reaches 1 per μm at 1.92 eV, and at 2.05 eV all of them do, a spread of 0.13 eV. The first polarisation lies along b and the last nearly perpendicular to the ab plane, 90° apart.", "Up to 9 eV, the mean ε₂, smoothed by 0.1 eV, has 5 peaks, of which the lowest in energy and the most prominent are 3.4 at 2.1 eV, 3.9 at 4.3 eV, 4.4 at 5.2 eV and 3.9 at 7.9 eV.", "Light of 589 nm lies above the direct gap, so the index there is the real part of a complex one, which we haven't tested and which can change fast with the wavelength. The mean index doesn't rise from 656 nm to 486, where it is 2.58 and 2.18, so it has no Abbe number.", "Sunlight (AM1.5G) offers 22.1 mA/cm² above the band gap of 1.71 eV, of which a film 500 nm thick on a mirror, with no reflection at its front, absorbs 14.4 by direct transitions. With only the radiative loss of a perfect absorber with that gap, a film's efficiency would be 18.5%."]}, "run_times": {"this_property": ["HSE06 single point with band energies (16 atoms, 36 k-points, bands at 8 k-points, spin-polarised): 80 s on 16 vCPUs (Intel Xeon).", "r²SCAN single point with independent-particle optics (16 atoms, 144 k-points, 72-point k-mesh for the optics, 135 bands, k·p interpolation between the k-points, spin-polarised): 6.5 min on 16 vCPUs (Intel Xeon).", "r²SCAN single point with independent-particle optics (16 atoms, 144 k-points, 1 k-point for the optics, 23 empty bands, spin-polarised): 72 s on 16 vCPUs (Intel Xeon).", "Together these used 2.4 vCPU-hours."]}}